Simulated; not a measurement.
{"formula": "La3PdAg2", "space_group": "Cmmm", "property": "relaxed structure and formation energy", "method": {"name": "r²SCAN", "program": "dft", "known_error": "On alloys and other crystals with few anions or none in our tests, it missed measured formation enthalpies by 0.05 eV per atom and volumes by 1.5% on average. Its competing phases and elements may have used any of our builds. Put on one zero, their energies agreed within 0.13 meV per atom in nine of ten, but about one magnetic run in fifty ended in another state."}, "notes": ["A learned potential took the relaxation's first steps, and DFT finished it. No distortion of lower symmetry was looked for, except any that an order of spins or orbitals brings, so the crystal may be unstable against one.", "The hull is built from a list of measured and predicted phases of these elements, in the same method. Most of those were relaxed by a learned potential and then loosely by DFT, which in a few left the potential's cell as it was.", "In our tests the cohesive energies of 22 transition metals missed by 0.4 eV per atom on average, and a compound carries its elements' errors in proportion.", "The states at the Fermi level are averaged over about 0.1 eV.", "A label such as La1 counts that element's sites, in the structure's order.", "The formation energy is relative to double hcp La, fcc Pd (ferromagnetic in r²SCAN, unlike the real metal; the moments lower that metal by about 10 meV per Pd atom) and fcc Ag.", "Our list of phases has no other structure of this formula, so none was compared."], "structure": {"cell": {"a": 5.299, "b": 15.97, "c": 3.766}, "sites": [["La", "2a", 0, 0, 0], ["La", "4i", 0, 0.3469, 0], ["Pd", "2c", 0.5, 0, 0.5], ["Ag", "4j", 0, 0.1819, 0.5]], "relaxed_in": "r²SCAN", "before_relaxation": {"source": "a calculated one from the Alexandria database", "space_group": "Cmmm", "cell": {"a": 5.324, "b": 15.905, "c": 3.798}, "sites": [["La", "2a", 0, 0, 0], ["La", "4i", 0, 0.3466, 0], ["Pd", "2c", 0.5, 0, 0.5], ["Ag", "4j", 0, 0.1797, 0.5]]}}, "values": {"formation_energy_eV_per_atom": -0.433, "energy_above_hull_meV_per_atom": 28, "cohesive_energy_eV_per_atom": 4.04, "band_gap_eV": 0.0, "states_at_fermi_level_per_eV_per_atom": 0.86, "unenhanced_sommerfeld_coefficient_mJ_per_K2_per_mol_of_atoms": 2.02, "density_g_per_cm3": 7.7, "volume_Å3_per_atom": 26.56, "magnetic_order": "none", "dimensions_of_bonding": 3, "is_polar": false, "nearest_neighbours_Å": {"La–Pd": 3.09, "La–Ag": 3.24}, "neighbours": {"La1": "4 Pd at 3.25 Å, 4 Ag at 3.46 Å and 6 La (4 at 3.61 and 2 at 3.77 Å)", "La2": "2 Pd at 3.09 Å, 6 Ag (2 at 3.24 and 4 at 3.28 Å) and 4 La (2 at 3.61 and 2 at 3.77 Å)", "Pd": "8 La (4 at 3.09 and 4 at 3.25 Å) [cube]", "Ag": "8 La (2 at 3.24, 4 at 3.28 and 2 at 3.46 Å) and 4 Ag (2 at 3.43 and 2 at 3.77 Å)"}, "shortest_distances_of_other_pairs_Å": {"Pd–Pd": 3.77, "Pd–Ag": 3.93}, "lowest_mixture_of_other_formulas": [{"formula": "LaAg", "space_group": "Pnma", "share_of_atoms": 0.667, "formation_energy_eV_per_atom": -0.268, "structure_is_by_analogy": true}, {"formula": "LaPd", "space_group": "Cmcm", "share_of_atoms": 0.333, "formation_energy_eV_per_atom": -0.844, "structure_is_from": "the Materials Project"}], "energy_above_that_mixture_meV_per_atom": 28}, "notes_on_the_results": {"notes": ["No lower state came from starting with parallel or opposed spins."]}, "run_times": {"relaxation_and_ground_state": ["The learned potential PET-MAD, first guess at the structure, which DFT may not use (6 atoms): 15 s on 4 vCPUs (AMD EPYC).", "r²SCAN single point, 19 runs: from 9 s (6 atoms, 60 k-points, spin-polarised) to 59 s (12 atoms, 120 k-points, spin-polarised, light settings) on 4 vCPUs (AMD EPYC), summing to 8.1 min.", "r²SCAN relaxation (6 atoms, 240 k-points, 5 steps): 25 s on 4 vCPUs (AMD EPYC).", "r²SCAN relaxation (6 atoms, 560 k-points, 4 steps): 12 s on 16 vCPUs (AMD EPYC).", "r²SCAN single point with band energies (6 atoms, 288 k-points, bands at 236 k-points): 12 s on 16 vCPUs (AMD EPYC).", "Together these used 41 vCPU-minutes."]}}